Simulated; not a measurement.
{"formula": "CrRh3As4", "space_group": "Pm", "property": "Bader charges", "method": {"name": "r²SCAN, with Bader's analysis of the density", "program": "our DFT code", "known_error": "In our tests on over 100 crystals, our DFT code's and VASP's mean charges of an element differed by 0.01 e in the median, and by about 0.3 e at most, in perchlorates, where our DFT code's match a calculation with all the electrons."}, "notes": ["Sites are numbered by element in the order of the structure's list, and are given only where an element's atoms differ by 0.05 e or more.", "A Bader charge is not an oxidation state: in a salt it's usually smaller, and in an alloy it also counts how the atoms share the space.", "Our own script averages the atoms' charges, and gives any maximum of the density on a bond between two like atoms of a non-metal or metalloid to those atoms.", "Electrons between the atoms, as in an electride, count as an atom's unless the density has a maximum there.", "The remaining notes are on the crystal's structure and ground state.", "r²SCAN puts the magnetic metals Cr, Fe and Co too low in energy beside many of their compounds, so one that has been made can seem unstable, most of all where that element is among its competing phases.", "r²SCAN can give a metal moments that are too large, or that the real one lacks, and can choose the wrong order."], "values": {"mean_charges_e": {"Cr": 0.94, "Rh": -0.13, "As": -0.14}, "charges_of_unlike_sites_e": {"Rh1": -0.16, "Rh2": -0.07, "Rh3": -0.16, "As1": -0.07, "As2": -0.07, "As3": -0.15, "As4": -0.26}, "mean_basin_volumes_Å3": {"Cr": 10.5, "Rh": 15.7, "As": 16.9}}, "structure": {"cell": {"a": 5.601, "b": 3.649, "c": 6.12, "beta": 90.61}, "sites": [["Cr", "1a", 0, 0, 0], ["Rh", "1a", 0.4943, 0, 0.0902], ["Rh", "1b", 0.493, 0.5, 0.4961], ["Rh", "1b", 0.9949, 0.5, 0.6008], ["As", "1a", 0.1903, 0, 0.3783], ["As", "1a", 0.7011, 0, 0.7073], ["As", "1b", 0.3054, 0.5, 0.8771], ["As", "1b", 0.7986, 0.5, 0.21]], "relaxed_in": "r²SCAN", "starting_structure": "a calculated one from the Open Quantum Materials Database"}, "ground_state": {"method": "r²SCAN", "program": "our DFT code", "energy_above_hull_meV_per_atom": 49, "magnetic_order": "antiferromagnetic"}, "run_times": {"this_property": ["Our DFT code, r²SCAN single point with Bader charges (16 atoms, 336 k-points, spin-polarised): 56 s on 16 vCPUs (AMD EPYC)."]}}